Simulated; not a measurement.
{"formula": "KCuHg2Br6", "space_group": "P1", "property": "relaxed structure and formation energy", "method": {"name": "r²SCAN+rVV10", "program": "dft"}, "notes": ["The values with spin–orbit coupling rest on a further run, with no atom moved. All the others leave it out.", "The hull is built from a list of measured and predicted phases of these elements, in the same method. Most of those were relaxed by a learned potential and then loosely by DFT, which in a few left the potential's cell as it was.", "In our tests the cohesive energies of 22 transition metals missed by 0.4 eV per atom on average, and a compound carries its elements' errors in proportion.", "A label such as Hg1 counts that element's sites, in the structure's order.", "The formation energy is relative to bcc K, fcc Cu, solid Hg and solid Br₂.", "Our list of phases has no other structure of this formula, so none was compared.", "r²SCAN binds monovalent Cu in halides too weakly against divalent Cu and the metal, by 0.3 to 0.5 eV for each Cu atom in our tests against measurement. So it makes the real CuCl, CuBr and CuI unstable, and halides with less Cu too stable.", "r²SCAN+rVV10 puts Cu's and Ag's filled d levels too high, so such a compound's gap is typically 1 to 2 eV too narrow, and can close."], "caution": "Some of these results are doubtful; see the notes after them.", "structure": {"cell": {"a": 6.989, "b": 7.299, "c": 7.397, "alpha": 115.49, "beta": 99.38, "gamma": 102.51}, "sites": [["K", "1a", 0, 0, 0], ["Cu", "1a", 0.2838, 0.8093, 0.437], ["Hg", "1a", 0.3452, 0.4947, 0.7706], ["Hg", "1a", 0.6211, 0.4808, 0.2957], ["Br", "1a", 0.0949, 0.6371, 0.6121], ["Br", "1a", 0.1451, 0.0795, 0.4645], ["Br", "1a", 0.1946, 0.484, 0.0961], ["Br", "1a", 0.5653, 0.09, 0.1282], ["Br", "1a", 0.6439, 0.8536, 0.5555], ["Br", "1a", 0.7129, 0.5347, 0.93]], "relaxed_in": "r²SCAN+rVV10", "before_relaxation": {"source": "a calculated one from the Alexandria database", "space_group": "P1", "cell": {"a": 7.478, "b": 7.691, "c": 7.755, "alpha": 117.94, "beta": 100.62, "gamma": 99.74}, "sites": [["K", "1a", 0, 0, 0], ["Cu", "1a", 0.3184, 0.8012, 0.4572], ["Hg", "1a", 0.3302, 0.4522, 0.7694], ["Hg", "1a", 0.6536, 0.506, 0.2743], ["Br", "1a", 0.1582, 0.6633, 0.6359], ["Br", "1a", 0.1738, 0.0548, 0.4568], ["Br", "1a", 0.2215, 0.4758, 0.1028], ["Br", "1a", 0.6282, 0.1363, 0.155], ["Br", "1a", 0.6669, 0.8691, 0.5441], ["Br", "1a", 0.7056, 0.5508, 0.9305]]}}, "values": {"formation_energy_eV_per_atom": -0.752, "energy_above_hull_meV_per_atom": 52, "cohesive_energy_eV_per_atom": 2.29, "band_gap_eV": 0.88, "gap_is_direct": true, "least_direct_gap_eV": 0.88, "density_g_per_cm3": 5.13, "volume_Å3_per_atom": 31.81, "magnetic_order": "none", "formation_energy_with_spin_orbit_eV_per_atom": -0.748, "band_gap_with_spin_orbit_eV": 0.87, "least_direct_gap_with_spin_orbit_eV": 0.87, "dimensions_of_bonding": 3, "is_polar": true, "nearest_neighbours_Å": {"Cu–Br": 2.33, "Hg–Br": 2.48, "K–Br": 3.17}, "neighbours": {"K": "7 Br at 3.17 to 3.75 Å [2 more Br at 4.48 to 4.56 Å]", "Cu": "4 Br at 2.33 to 2.50 Å [CuBr₄, with angles of 97 to 126°]", "Hg1": "4 Br at 2.54 to 2.80 Å [HgBr₄, with angles of 93 to 148°]", "Hg2": "5 Br (2 at 2.48 to 2.52 and 3 at 3.04 to 3.36 Å, the nearest two 161° apart)", "Br1": "1 Cu at 2.50 Å, 2 Hg at 2.58 and 3.36 Å and 1 K at 3.24 Å", "Br2 and Br5": "1 Cu at 2.33 to 2.43 Å, 1 Hg at 2.52 to 2.74 Å (Cu–Br–Hg 96 to 121°) and 1 K at 3.17 to 3.36 Å", "Br3": "1 Cu at 2.47 Å, 2 Hg at 2.80 and 3.11 Å and 1 K at 3.21 Å", "Br4": "1 Hg at 2.48 Å and 2 K at 3.44 and 3.75 Å", "Br6": "2 Hg at 2.54 and 3.04 Å and 1 K at 3.32 Å"}, "shortest_distances_of_other_pairs_Å": {"Cu–Hg": 3.67}, "lowest_mixture_of_other_formulas": [{"formula": "KHgBr3", "space_group": "Pnma", "share_of_atoms": 0.5, "formation_energy_eV_per_atom": -1.136, "structure_is_by_analogy": true}, {"formula": "Cu3Br4", "space_group": "P-43m", "share_of_atoms": 0.233, "formation_energy_eV_per_atom": -0.405, "structure_is_from": "OQMD"}, {"formula": "HgBr2", "space_group": "Cmc2_1", "share_of_atoms": 0.2, "formation_energy_eV_per_atom": -0.542, "structure_is_from": "the Materials Project"}, {"formula": "HgBr", "space_group": "I4/mmm", "share_of_atoms": 0.067, "formation_energy_eV_per_atom": -0.492, "structure_is_from": "the Materials Project"}], "energy_above_that_mixture_meV_per_atom": 52}, "notes_on_the_results": {"notes": ["DFT reaches this structure both by itself and after a learned potential has taken the relaxation's first steps. No distortion of lower symmetry was looked for, except any that an order of spins or orbitals brings, so the crystal may be unstable against one.", "The crystal's relaxation moved far from the starting structure.", "Through its 4 Br, Cu shares an edge with 1 Hg, and corners with 4 Hg. Through its 4 Br, Hg1 shares an edge with 1 Hg, and corners with 3 Cu and 1 Hg (Hg–Br–Hg 142°). Through its 5 Br, Hg2 shares edges with 1 Cu and 1 Hg, and corners with 1 Cu and 1 Hg (Hg–Br–Hg 142°). That count leaves out K.", "No moments survive from a start with parallel spins.", "The band gap is direct, at Γ."], "on_the_method": {"known_error": "On compounds with a large volume per atom in our tests, it missed measured formation enthalpies by 0.06 eV per atom and volumes by 1.7% on average. Its competing phases and elements may have used any of our builds. Put on one zero, their energies agreed within 0.13 meV per atom in nine of ten, but about one magnetic run in fifty ended in another state."}}, "run_times": {"relaxation_and_ground_state": ["The learned potential PET-MAD, first guess at the structure, which DFT may not use (10 atoms): 13 s on 4 vCPUs (AMD EPYC).", "r²SCAN+rVV10 single point, 5 runs (10 atoms): from 10 s (3×3×3 k-mesh, spin-polarised) to 28 s (192 k-points) on 16 vCPUs (Intel Xeon), summing to 85 s.", "r²SCAN+rVV10 single point (10 atoms, 48 k-points): 37 s on 4 vCPUs (Intel Xeon).", "r²SCAN+rVV10 relaxation, 3 runs (10 atoms): from 10 s (36 k-points, 2 steps) to 42 s (60 k-points, 10 steps) on 16 vCPUs (Intel Xeon), summing to 69 s.", "r²SCAN+rVV10 single point with band energies, 2 runs (10 atoms, 96 k-points): 19 s (bands at 29 k-points) and 37 s (bands at 245 k-points) on 16 vCPUs (Intel Xeon).", "r²SCAN+rVV10+SOC single point with band energies (10 atoms, 48 k-points, bands at 13 k-points): 23 s on 16 vCPUs (Intel Xeon).", "Together these used 65 vCPU-minutes."]}}